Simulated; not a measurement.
{"formula": "Ba3RuO7", "space_group": "P4/mbm", "property": "effective masses", "method": {"name": "HSE06 with spin–orbit coupling and without phonons, as the bare bands' conductivity masses, averaged over each edge's carriers at 300 K", "program": "dft"}, "caution": "Some of these results are doubtful; see the notes after them.", "structure": {"cell": {"a": 7.776, "c": 5.684}, "sites": [["Ba", "2a", 0, 0, 0], ["Ba", "4h", 0.1817, 0.6817, 0.5], ["Ru", "2d", 0, 0.5, 0], ["O", "2b", 0, 0, 0.5], ["O", "4g", 0.1685, 0.6685, 0], ["O", "8k", 0.3821, 0.8821, 0.233]], "relaxed_in": "r²SCAN", "starting_structure": "a calculated one from the Alexandria database"}, "values": {"electron_mass_mₑ": 2.0, "electron_mass_in_the_lightest_direction_mₑ": 1.6, "electron_mass_in_the_heaviest_direction_mₑ": 3.4, "electron_density_of_states_mass_mₑ": 1.9, "effective_density_of_conduction_states_at_300_K_per_cm3": 6.5e+19, "hole_mass_mₑ": 1.7, "hole_mass_in_the_lightest_direction_mₑ": 1.5, "hole_mass_in_the_heaviest_direction_mₑ": 2.3, "hole_density_of_states_mass_mₑ": 2.9, "effective_density_of_valence_states_at_300_K_per_cm3": 1.2e+20}, "ground_state": {"method": "r²SCAN", "program": "dft", "energy_above_hull_meV_per_atom": 135, "magnetic_order": "none"}, "notes_on_the_results": {"notes": ["Electrons at 300 K, from the DFT code's levels in HSE06, with spin–orbit coupling. The sums are on a k-mesh of 640 points, which is filled where there are carriers. HSE06's levels were found at 60 distinct points, and give a gap of 0.35 eV. The electrons lie in one valley at Z.", "Over all their valleys, the conductivity mass is 1.64 mₑ in the ab plane and 3.44 along c, with a harmonic mean of 1.98. The density-of-states mass is 1.88 mₑ, and so the complexity factor is 0.9, which is that mass over the conductivity mass's harmonic mean in all three directions, both unrounded, to the power 3/2. Among the calculated states within 0.1 eV of the edge, the next band lies at least 0.07 eV higher at the same wavevector.", "The least direct gap is only 0.44 eV. Light masses often go nearly as that gap, and then share HSE06's error in it. Their mean at 300 K can be well above the mass at the edge itself.", "Holes at 300 K, from the DFT code's levels in HSE06, with spin–orbit coupling. The sums are on a k-mesh of 2,880 points, which is filled where there are carriers. HSE06's levels were found at 362 distinct points, and give a gap of 0.35 eV. The holes lie in one valley at Γ.", "Over all their valleys, the conductivity mass is 1.49 mₑ in the ab plane and 2.33 along c, with a harmonic mean of 1.70. The density-of-states mass is 2.92 mₑ, and so the complexity factor is 2.3, which is that mass over the conductivity mass's harmonic mean in all three directions, both unrounded, to the power 3/2. Somewhere among the calculated states within 0.1 eV of the edge, the band meets the next.", "These values aren't quite converged: between two k-meshes the masses differ by up to 7%, and the complexity factors by up to 9%.", "The remaining notes are on the crystal's structure and ground state.", "The ground state's bands, in r²SCAN, touch or overlap only slightly, and that functional can close a real gap."], "on_the_method": {"known_error": "We have no test on so narrow a gap, and in our tests on 15 crystals without moments and with gaps over 1 eV, HSE06's electron masses were typically 10% from the measured ones, while holes' are less sure."}}, "run_times": {"this_property": ["HSE06 single point with band energies, 2 runs (22 atoms, 54 k-points): 2.4 min (bands at 2 k-points) and 3.6 min (bands at 3 k-points) on 16 vCPUs (AMD EPYC).", "HSE06 single point (22 atoms, 54 k-points): 2.6 min on 16 vCPUs (Intel Xeon).", "r²SCAN single point with band energies, 2 runs (22 atoms, 16 k-points, bands at 22 k-points): 29 to 53 s each on 4 vCPUs (Intel Xeon).", "HSE06+SOC single point with band energies, 61 runs (22 atoms, 16 k-points): from 3.5 min (bands at 2 k-points) to 26 min (bands at 8 k-points) on 32 vCPUs, summing to 11 h.", "Together these used 356 vCPU-hours."]}}